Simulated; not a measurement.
{"formula": "Cs2TcI5Cl", "space_group": "I4mm", "property": "magnetic ordering temperature, exchange couplings and magnons", "method": {"name": "r²SCAN+rVV10 fit to collinear orders' energies, with a classical Monte Carlo", "program": "The DFT code and UppASD 6.0.2", "known_error": "On insulators in our tests, it came within a quarter of the measured ordering temperature for 8 of 17, and was mostly too high."}, "notes": ["The couplings are from the energies of collinear orders, with the relaxed crystal held. 10 runs were made, in cells of up to 36 atoms. The k-meshes have 9 to 18 points.", "The Curie–Weiss temperature is much rougher than an ordering temperature, and can have the wrong sign where couplings compete.", "A coupling's neighbours are the number of such pairs that an atom of its first site has, on average.", "With the same couplings, quantum spins S would have mean-field and Curie–Weiss temperatures (S + 1)/S times as large as these classical ones.", "The values leave out spin–orbit coupling.", "The remaining notes are on the crystal's structure and ground state.", "Without a U, the gap in r²SCAN+rVV10 of a compound with moments on an open d shell can be several times too narrow.", "With spin–orbit coupling a gap in r²SCAN+rVV10 is usually too narrow, so it needn't be nearer the real one than the gap without.", "r²SCAN+rVV10 can choose the wrong magnetic order, or give one to a crystal that really has none."], "caution": "Some of these results are doubtful; see the notes after them.", "values": {"neel_temperature_K": 11, "mean_field_temperature_K": 28, "curie_weiss_temperature_K": -58, "model_keeps_the_order": true, "magnon_bandwidth_meV": 7.4, "fastest_magnon_speed_km_per_s": 6.3, "mean_spins_with_what_they_induce_μB": {"Tc": 3.0}, "chief_couplings": [{"pair": "Tc–Tc", "distance_Å": 7.95, "neighbours": 8, "spins": "half opposed", "J_meV": -0.95}, {"pair": "Tc–Tc", "distance_Å": 7.98, "neighbours": 4, "spins": "opposed", "J_meV": -1.82}]}, "structure": {"cell": {"a": 7.982, "c": 11.201}, "sites": [["Cs", "4b", 0, 0.5, 0], ["Tc", "2a", 0, 0, 0.2471], ["I", "2a", 0, 0, 0.4906], ["I", "8c", 0.2433, 0.2433, 0.2493], ["Cl", "2a", 0, 0, 0.0348]], "relaxed_in": "r²SCAN+rVV10", "starting_structure": "a calculated one from the Alexandria database"}, "ground_state": {"method": "r²SCAN+rVV10", "program": "dft", "energy_above_hull_meV_per_atom": 16, "magnetic_order": "antiferromagnetic"}, "notes_on_the_results": {"notes": ["They are fitted to E = −Σ J e·e over pairs of unit vectors, so a positive J favours parallel spins. There are 2 couplings, out to 8.0 Å, which take in those of longer bonds. The fit misses the energies by 0.05 meV per spin, where those energies span 11 meV per spin.", "All of one atom's couplings add up to: Tc +7.28 meV. In such a sum each counts as positive where it favours this order. In the model, parallel spins lie 11 meV per spin above this order, with the structure held.", "In the model this order is stable against every small turn, so no spiral, canting or other order lies lower.", "In one direction its order has next to no stiffness, since its layers or chains are hardly coupled or since couplings cancel, and a lone layer or chain of such spins never quite orders. So the Monte Carlo's figure is only an estimate: the temperature at which the order spreads across the finite sample that was simulated, or across one of its layers. Whether and where the real crystal orders would depend on its anisotropy and on quantum fluctuations, which are left out. Couplings that oppose this order cancel 34% of those that favour it. The Monte Carlo's figure is sensitive to errors in that share.", "The magnons are from linear spin-wave theory without anisotropy. The long waves' speed in the slowest direction couldn't be settled."]}, "run_times": {"this_property": ["r²SCAN+rVV10 single point, 4 runs (18 atoms, spin-polarised): from 41 s (16 k-points) to 45 s (18 k-points) on 4 vCPUs (Intel Xeon), summing to 2.9 min.", "r²SCAN+rVV10 single point, 6 runs (spin-polarised): from 17 s (18 atoms, 15 k-points) to 74 s (36 atoms, 12 k-points) on 16 vCPUs (Intel Xeon), summing to 3.6 min.", "UppASD, classical Heisenberg Monte Carlo temperature scan with the model's ground state and spin waves (2 spins and 12 couplings per cell, supercells of some thousands of spins): 22 s on 16 vCPUs (Intel Xeon).", "Together these used 75 vCPU-minutes."]}}